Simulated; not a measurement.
{"material": "amorphous Si₀.₆Sn₀.₄O₂ on GaN", "family": "amorphous insulators on GaN and silicon carbide", "design": {"channel": "GaN", "host": "Si", "guest": "Sn", "share": 0.4, "nitrogen": 0}, "what": "one cell of amorphous Si₀.₆Sn₀.₄O₂", "formula": "Sn15O76Si23", "method": "Quenched from the melt with the learned potential PET-MAD, which also gave the vibrations, and relaxed with its cell in r²SCAN (our DFT code). The gap with vibrations is from one snapshot, so its difference from the gap at rest is noisy. A gap is at Γ. It passes over one filled level for every 20 anions, and up to as many empty ones that are spread over fewer than ten atoms. The optical permittivity is from r²SCAN in VASP.", "check_against_measurements": {"summary": "Barriers for holes were compared with 18 photoemission values from three groups, mostly of simple oxides on GaN. A change of insulator within one group's values was 0.63 eV off, against 1.03 eV for predicting no change, but among the metal oxides alone it was hardly better than predicting no change. Barriers for electrons failed the same check (1.6 eV off, no better than no change), and oxynitrides, the interface's own dipole and the other properties are unchecked.", "properties": {"barrier for holes": {"bar": "missed, with an error in a change of 0.63 eV, where 0.5 was allowed and predicting no change gives 1.03", "least_change_taken_as_resolved": "0.65 eV"}}, "failed": {"barrier for electrons": "an error in a change of 1.63 eV, against a bar of 0.50 and 1.60 for predicting no change"}}, "known_limit": "Against 12 measured cases on GaN and SiC, ten of this method's conduction edges were within about 0.8 eV, as often high as low. MgO's was about 3 eV too low, and that of an oxide of Al and Ti 1.5 eV too high. So a change in the barrier for electrons between insulators was no better than predicting none.", "caveats": ["By our own rule, a cell is partly crystallised if its cations' strongest Bragg peak is over half a perfect crystal's. Glassy ones have 0.15 to 0.4 of it, and some lie between.", "The hybrid's gaps of these glasses can miss those of real films by about 2 eV either way. Silica's is 9.9 eV against a measured 8.9 (Afanas'ev and Stesmans, 2000), and MgO's barriers on GaN are 2.3 eV for holes and 0.1 for electrons, against a measured 1.2 and 2.8 (Supardan and colleagues, 2019)."], "quench_ps": 13.8, "partly_crystallised": false, "density_g_cm3": 3.408, "optical_permittivity_zz": 2.515, "gap_ev": {"r2scan": 2.939, "hse06": 4.079, "dielectric_dependent_pbe0": 6.358, "dielectric_dependent_pbe0_with_vibrations": 6.122}, "cations": {"Si": {"anions_around": 4.0, "median_bond_angstrom": 1.621}, "Sn": {"anions_around": 5.2, "median_bond_angstrom": 2.017}}, "largest_force_left_ev_angstrom": 0.057, "structure_from_learned_potential": {"lattice_angstrom": [[12.257, 0.0, 0.0], [0.0, 12.257, 0.0], [0.0, 0.0, 12.257]], "sites_fractional": [["O", 0.6214, 0.6475, 0.3988], ["O", 0.4245, 0.8677, 0.3333], ["O", 0.1843, 0.5436, 0.5993], ["O", 0.8608, 0.8787, 0.3977], ["Si", 0.3814, 0.5385, 0.7545], ["Si", 0.8249, 0.0036, 0.3658], ["Si", 0.1736, 0.4405, 0.6917], ["Si", 0.7856, 0.3716, 0.2836], ["O", 0.0366, 0.2268, 0.2467], ["O", 0.2906, 0.4413, 0.7524], ["O", 0.0312, 0.6647, 0.3287], ["Sn", 0.3277, 0.1126, 0.1072], ["O", 0.4297, 0.0761, 0.23], ["O", 0.4146, 0.2596, 0.1331], ["O", 0.3239, 0.6558, 0.7749], ["Sn", 0.7945, 0.6728, 0.0575], ["Si", 0.6341, 0.299, 0.8453], ["O", 0.9389, 0.7531, 0.9416], ["O", 0.2025, 0.5707, 0.399], ["Si", 0.6163, 0.9984, 0.4911], ["O", 0.2296, 0.0109, 0.1758], ["Si", 0.768, 0.0958, 0.8711], ["O", 0.6904, 0.8091, 0.0577], ["Si", 0.9599, 0.4557, 0.1353], ["O", 0.1193, 0.8582, 0.0739], ["O", 0.2761, 0.4251, 0.2012], ["Si", 0.1078, 0.9652, 0.1496], ["O", 0.94, 0.5754, 0.0743], ["O", 0.5266, 0.4774, 0.2578], ["O", 0.9215, 0.0916, 0.3735], ["O", 0.3673, 0.083, 0.9591], ["O", 0.0079, 0.7462, 0.7297], ["O", 0.7436, 0.5938, 0.9261], ["Si", 0.9677, 0.2149, 0.3586], ["O", 0.7252, 0.2189, 0.9001], ["O", 0.0434, 0.7726, 0.5217], ["O", 0.4682, 0.5147, 0.8499], ["O", 0.5557, 0.0373, 0.3767], ["O", 0.7841, 0.0192, 0.9771], ["Sn", 0.0459, 0.7149, 0.0653], ["Sn", 0.697, 0.9829, 0.1051], ["Sn", 0.9643, 0.8062, 0.3062], ["O", 0.513, 0.922, 0.9685], ["O", 0.3519, 0.4114, 0.9983], ["O", 0.7582, 0.4823, 0.3518], ["O", 0.9493, 0.5389, 0.5513], ["O", 0.4725, 0.0381, 0.7822], ["O", 0.8363, 0.5543, 0.7366], ["Sn", 0.1719, 0.5391, 0.244], ["O", 0.3909, 0.7207, 0.0153], ["Sn", 0.0554, 0.2188, 0.0824], ["Si", 0.4759, 0.4435, 0.9598], ["O", 0.0479, 0.2128, 0.9168], ["O", 0.0314, 0.4673, 0.246], ["O", 0.7404, 0.032, 0.4641], ["O", 0.0277, 0.3773, 0.0535], ["O", 0.5791, 0.4413, 0.4593], ["Sn", 0.5106, 0.7593, 0.4201], ["Si", 0.577, 0.0947, 0.7255], ["O", 0.1744, 0.6356, 0.1193], ["Sn", 0.5546, 0.211, 0.2221], ["Si", 0.3143, 0.3465, 0.1059], ["O", 0.5931, 0.8692, 0.504], ["Si", 0.028, 0.7935, 0.8499], ["O", 0.8715, 0.4191, 0.8997], ["O", 0.7781, 0.9992, 0.2422], ["O", 0.4353, 0.5384, 0.6349], ["Sn", 0.2947, 0.7531, 0.8953], ["O", 0.4832, 0.278, 0.3463], ["O", 0.7007, 0.5912, 0.1608], ["O", 0.3275, 0.9006, 0.8506], ["Sn", 0.9956, 0.0301, 0.7363], ["Si", 0.4875, 0.9705, 0.2848], ["O", 0.9305, 0.9257, 0.6331], ["O", 0.1589, 0.3284, 0.6223], ["Si", 0.6731, 0.5319, 0.4398], ["O", 0.6848, 0.4145, 0.8047], ["O", 0.6832, 0.0419, 0.7842], ["O", 0.0352, 0.2418, 0.4713], ["O", 0.372, 0.4414, 0.41], ["Si", 0.0564, 0.244, 0.6021], ["Si", 0.491, 0.4072, 0.367], ["Sn", 0.0694, 0.6169, 0.4838], ["Si", 0.4223, 0.9834, 0.8914], ["Si", 0.7824, 0.4982, 0.8431], ["Si", 0.5714, 0.5657, 0.1695], ["O", 0.6142, 0.1219, 0.1071], ["O", 0.0569, 0.9278, 0.2663], ["O", 0.8469, 0.7235, 0.5981], ["O", 0.7321, 0.5495, 0.5547], ["Si", 0.842, 0.5909, 0.6112], ["O", 0.5428, 0.3318, 0.9362], ["O", 0.5632, 0.914, 0.1882], ["Sn", 0.5217, 0.794, 0.073], ["O", 0.224, 0.245, 0.0854], ["O", 0.0401, 0.0594, 0.0864], ["O", 0.8824, 0.1103, 0.8089], ["O", 0.5793, 0.2266, 0.747], ["O", 0.0889, 0.1212, 0.6465], ["Si", 0.9542, 0.7982, 0.6183], ["O", 0.0505, 0.923, 0.842], ["O", 0.1348, 0.7278, 0.9044], ["O", 0.5332, 0.5164, 0.0521], ["O", 0.0803, 0.4569, 0.7814], ["Sn", 0.9878, 0.335, 0.8344], ["O", 0.958, 0.2851, 0.6811], ["O", 0.9073, 0.7647, 0.1556], ["Sn", 0.3332, 0.5549, 0.5118], ["O", 0.8448, 0.4043, 0.1693], ["O", 0.376, 0.7031, 0.4772], ["O", 0.8655, 0.2987, 0.3584], ["O", 0.5759, 0.0671, 0.5962], ["O", 0.5127, 0.6837, 0.1934], ["O", 0.6816, 0.3021, 0.2491]]}, "structure_after_r2scan": {"lattice_angstrom": [[12.815, -0.344, 0.424], [-0.344, 11.857, -0.202], [0.424, -0.202, 11.708]], "sites_fractional": [["O", 0.6205, 0.6434, 0.3978], ["O", 0.4205, 0.8719, 0.331], ["O", 0.1717, 0.5688, 0.6229], ["O", 0.8862, 0.8928, 0.4105], ["Si", 0.3644, 0.5702, 0.7688], ["Si", 0.8331, 0.9974, 0.3558], ["Si", 0.1672, 0.4527, 0.7072], ["Si", 0.8034, 0.3662, 0.3097], ["O", 0.0505, 0.2448, 0.234], ["O", 0.283, 0.459, 0.7536], ["O", 0.1015, 0.6887, 0.3378], ["Sn", 0.3564, 0.1284, 0.0967], ["O", 0.4457, 0.083, 0.2201], ["O", 0.4015, 0.2843, 0.135], ["O", 0.3079, 0.6669, 0.8428], ["Sn", 0.787, 0.6595, 0.0304], ["Si", 0.6163, 0.2922, 0.8384], ["O", 0.9159, 0.7627, 0.9639], ["O", 0.1835, 0.5224, 0.4103], ["Si", 0.6181, 0.9906, 0.4724], ["O", 0.2526, 0.0233, 0.1599], ["Si", 0.7477, 0.0978, 0.8573], ["O", 0.6882, 0.7897, 0.048], ["Si", 0.9472, 0.4485, 0.1208], ["O", 0.1427, 0.8449, 0.0902], ["O", 0.2547, 0.4314, 0.1979], ["Si", 0.1354, 0.9696, 0.1554], ["O", 0.9222, 0.5663, 0.0548], ["O", 0.5281, 0.4644, 0.2531], ["O", 0.9118, 0.1073, 0.3431], ["O", 0.4399, 0.0736, 0.9665], ["O", 0.9959, 0.7544, 0.7356], ["O", 0.7289, 0.577, 0.9014], ["Si", 0.9802, 0.2259, 0.3528], ["O", 0.6903, 0.2118, 0.9029], ["O", 0.0331, 0.7853, 0.5209], ["O", 0.4677, 0.535, 0.8312], ["O", 0.571, 0.0369, 0.3525], ["O", 0.7681, 0.0049, 0.9501], ["Sn", 0.0316, 0.7049, 0.0756], ["Sn", 0.707, 0.9649, 0.1003], ["Sn", 0.0064, 0.8197, 0.3406], ["O", 0.5175, 0.868, 0.9282], ["O", 0.3557, 0.4385, 0.995], ["O", 0.7583, 0.4831, 0.3602], ["O", 0.935, 0.5581, 0.5152], ["O", 0.4683, 0.9944, 0.7629], ["O", 0.8508, 0.5367, 0.7207], ["Sn", 0.165, 0.5536, 0.2417], ["O", 0.3681, 0.7385, 0.0828], ["Sn", 0.0732, 0.2115, 0.0674], ["Si", 0.4753, 0.4707, 0.9484], ["O", 0.0441, 0.189, 0.8949], ["O", 0.0227, 0.4921, 0.2186], ["O", 0.7397, 0.0261, 0.4515], ["O", 0.0059, 0.3592, 0.029], ["O", 0.5724, 0.4407, 0.4682], ["Sn", 0.5041, 0.7447, 0.3852], ["Si", 0.5644, 0.0775, 0.7147], ["O", 0.1674, 0.6295, 0.0901], ["Sn", 0.5942, 0.1881, 0.258], ["Si", 0.3079, 0.3584, 0.0963], ["O", 0.585, 0.8593, 0.4752], ["Si", 0.0106, 0.8021, 0.8636], ["O", 0.8483, 0.4016, 0.8941], ["O", 0.7898, 0.9568, 0.2326], ["O", 0.3991, 0.6014, 0.637], ["Sn", 0.2577, 0.7586, 0.9768], ["O", 0.4913, 0.2663, 0.3498], ["O", 0.7031, 0.5736, 0.1509], ["O", 0.312, 0.9029, 0.9075], ["Sn", 0.9949, 0.0578, 0.7706], ["Si", 0.4857, 0.9692, 0.2676], ["O", 0.9315, 0.9455, 0.6583], ["O", 0.16, 0.346, 0.6163], ["Si", 0.6679, 0.5345, 0.4473], ["O", 0.6854, 0.3918, 0.7717], ["O", 0.6747, 0.0413, 0.7599], ["O", 0.0505, 0.2298, 0.4632], ["O", 0.3732, 0.4191, 0.4257], ["Si", 0.0651, 0.2477, 0.5987], ["Si", 0.4902, 0.3995, 0.3748], ["Sn", 0.0775, 0.6191, 0.4982], ["Si", 0.4311, 0.9542, 0.8916], ["Si", 0.7773, 0.4765, 0.8206], ["Si", 0.5783, 0.5643, 0.1739], ["O", 0.6594, 0.1215, 0.1226], ["O", 0.0925, 0.9489, 0.2864], ["O", 0.8417, 0.7353, 0.6113], ["O", 0.7229, 0.5599, 0.565], ["Si", 0.8375, 0.5976, 0.6025], ["O", 0.5397, 0.3577, 0.9322], ["O", 0.5579, 0.9105, 0.1628], ["Sn", 0.5186, 0.7698, 0.0604], ["O", 0.2296, 0.2504, 0.0505], ["O", 0.0634, 0.0481, 0.0868], ["O", 0.8645, 0.1395, 0.8072], ["O", 0.5507, 0.2103, 0.7517], ["O", 0.0923, 0.1299, 0.6551], ["Si", 0.9455, 0.8156, 0.6301], ["O", 0.0329, 0.9363, 0.8673], ["O", 0.1041, 0.7314, 0.9124], ["O", 0.5289, 0.559, 0.0438], ["O", 0.0784, 0.4526, 0.809], ["Sn", 0.9731, 0.326, 0.8419], ["O", 0.9645, 0.2946, 0.6738], ["O", 0.9387, 0.7531, 0.2039], ["Sn", 0.3162, 0.5477, 0.5082], ["O", 0.8424, 0.3859, 0.1754], ["O", 0.3667, 0.6701, 0.4112], ["O", 0.9018, 0.3288, 0.3756], ["O", 0.5685, 0.0646, 0.5769], ["O", 0.5323, 0.6884, 0.2133], ["O", 0.7156, 0.2653, 0.3196]]}, "run_times": ["r²SCAN and HSE06 on the channel's crystal in our DFT code (4 atoms): 11 s on 16 vCPUs (Intel Xeon).", "melt, quench and vibrations of the glass with PET-MAD, 6 runs (114 atoms): 1,793 to 2,736 s each on 4 vCPUs (AMD EPYC).", "r²SCAN relaxation of the glass in our DFT code, 6 runs (114 atoms): 236 to 503 s each on 16 vCPUs (AMD EPYC).", "levels of the glass in our DFT code, once with HSE06 and twice with dielectric-dependent PBE0, 6 runs (114 atoms): 287 to 449 s each on 16 vCPUs (AMD EPYC).", "melt and quench of the insulator on the channel with PET-MAD, 10 runs (297 atoms): 664 to 1,768 s each on 16 vCPUs (AMD EPYC, Intel Xeon).", "r²SCAN relaxation of the stack in our DFT code, 10 runs (387 atoms): 360 to 1,059 s each on 16 vCPUs (AMD EPYC, Intel Xeon)."]}